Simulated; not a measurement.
{"formula": "WI6", "space_group": "P-31m", "property": "band gap", "method": {"name": "HSE06, without phonons or spin–orbit coupling, but for the values that name the coupling", "program": "dft", "known_error": ""}, "notes": ["The change that spin–orbit coupling makes to the gap is from HSE06 made self-consistent with it."], "caution": "Some of these results are doubtful; see the notes after them.", "structure": {"cell": {"a": 6.865, "c": 6.248}, "sites": [["W", "1a", 0, 0, 0], ["I", "6k", 0.3204, 0, 0.2479]], "relaxed_in": "r²SCAN+rVV10", "starting_structure": "a calculated one from the Open Quantum Materials Database"}, "values": {"band_gap_eV": 0.1, "gap_type": "direct", "valence_top_at": "Γ", "conduction_bottom_at": "Γ", "least_direct_gap_eV": 0.1, "band_gap_with_spin_orbit_eV": 0.0}, "ground_state": {"method": "r²SCAN+rVV10", "program": "dft", "energy_above_hull_meV_per_atom": 7, "band_gap_eV": 0.0, "band_gap_with_spin_orbit_eV": 0.0, "magnetic_order": "none"}, "notes_on_the_results": {"notes": ["With the coupling, any gap is under 0.05 eV.", "The remaining notes are on the crystal's structure and ground state.", "The ground state's bands, in r²SCAN+rVV10, touch or overlap only slightly, and that functional can close a real gap.", "Spin–orbit coupling takes the ground state's density of states at the Fermi level from 0.06 to 0.23 per eV per atom."]}, "run_times": {"this_property": ["HSE06 single point with band energies, 6 runs (7 atoms): from 21 s (36 k-points, bands at 3 k-points) to 54 s (80 k-points, bands at 5 k-points) on 16 vCPUs (Intel Xeon), summing to 3.7 min.", "HSE06 single point, 2 runs (7 atoms): 16 s (36 k-points) and 23 s (80 k-points) on 16 vCPUs (Intel Xeon).", "HSE06+SOC single point with band energies, 2 runs (7 atoms, 36 k-points): 3.7 min (bands at 1 k-point) and 3.9 min (bands at 3 k-points) on 16 vCPUs (Intel Xeon).", "Together these used 3.2 vCPU-hours."]}}